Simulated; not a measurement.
{"material": "amorphous In₅₉Si₂₇Ga₁₄ oxide", "family": "amorphous oxide semiconductors", "design": {"base": "In", "second": "Ga", "second_percent": 14, "third": "Si", "third_percent": 27, "fourth": null, "fourth_percent": 0}, "nominal_atomic_percent": {"Ga": 5.31, "In": 22.39, "O": 62.05, "Si": 10.25}, "method": "One cell of this glass, which learned potentials quenched from the melt and DFT then relaxed. One cell's values scatter about the glass's. Springs kept the hot anions from pairing. So fast a quench leaves more disorder than a real glass has, and the composition may really crystallise or unmix. VASP then calculated the cells in r²SCAN+rVV10 at one k-point, without spin. A cell counts as relaxed if no force is over 0.15 eV/Å. A learned potential proposes how the ions follow a strain or a field, and directions in which it slides are pinned. That can leave one cell's modulus a fifth too high. The moduli are Voigt's averages, an upper bound. Neighbours are counted within 1.32 times the cation's usual distance to its three nearest anions, and their means are over the cations. The mean bond length averages each kind of bond's median. The formation energy is from the elements' crystals and molecules, whose runs had their own cutoff and k-meshes, with no correction. The electrons' responses are plain r²SCAN's. ε∞ is from our DFT code, by perturbation theory on a 3×3×3 mesh, with the cells as VASP had relaxed them. The ions' part of κ is VASP's, with Born charges from a finite field at one k-point. The spectrum is VASP's, of independent electrons on a 3×3×3 mesh, with the empty bands raised by HSE06's shift. Tauc's line is fitted where α is 30,000 to 200,000 per cm, and no gap is given where it ends well below the cells' lowest transitions. The index is at 633 nm, from our DFT code's ε∞, with that spectrum's dispersion.", "check_against_measurements": {"summary": "Against measurements on dense films and bulk glasses of oxides and oxynitrides, this method's mean error, and its root-mean-square error in a change, were: density 1% low and 5% (45 cases); Young's modulus 18% low and 21% (29 cases); index 1% high and 3% (34 cases); dielectric constant κ 3% low and 37% (76 cases); Tauc gap 13% low and 23% (31 cases, and 1 with no value). Over amorphous materials of all sorts, they were 1% high and 2% for 50 bond lengths, and 1% high and 13% for 53 coordination numbers. No formation energy or thermal conductivity was compared. Those cases had ε∞ from VASP's finite field at one k-point, so the index and κ with our DFT code's ε∞ haven't been compared with measurements.", "properties": {"density": {"bar": "met", "least_change_taken_as_resolved": "12%"}, "Young's modulus": {"bar": "missed, with an error in a change of 21% (23% among films), against a bar of 11% and 64% for predicting no change", "least_change_taken_as_resolved": "26%"}, "refractive index": {"bar": "missed, with an error in a change of 4.1% among films, against a bar of 3.5% and 19% for predicting no change", "least_change_taken_as_resolved": "7%"}, "dielectric constant κ": {"bar": "missed, with an error in a change of 37% (45% among films), against a bar of 15% and 90% for predicting no change", "least_change_taken_as_resolved": "57%"}, "mean bond length": {"bar": "missed, with an error in a change of 2.7% among films, against a bar of 2% and 22% for predicting no change", "least_change_taken_as_resolved": "4%"}, "mean coordination number": {"bar": "missed, with an error in a change of 13% (15% among films), against a bar of 10% and 69% for predicting no change", "least_change_taken_as_resolved": "17%"}}}, "atoms_in_the_cell": {"Ga": 5, "In": 23, "O": 64, "Si": 11}, "density_g_per_cm3": 5.435, "youngs_modulus_gpa": 71.396, "mean_coordination": 5.0, "mean_bond_length_angstrom": 2.013, "formation_energy_ev_per_atom": -2.151, "static_dielectric_constant": 14.186, "refractive_index": 1.937, "bulk_modulus_gpa": 79.884, "shear_modulus_gpa": 26.423, "electronic_dielectric_constant": 3.622, "hse06_gap_between_levels_at_gamma_ev": 2.906, "failures": [], "structure_from_the_learned_potential": {"cubic_cell_side_angstrom": 11.036, "positions_angstrom": {"Ga": [[9.619, 8.37, 1.43], [6.42, 1.486, 7.539], [10.072, 9.87, 3.877], [0.193, 4.815, 8.856], [1.335, 4.346, 3.356]], "In": [[8.054, 6.03, 0.209], [7.386, 7.563, 4.49], [1.746, 9.89, 0.348], [9.003, 2.069, 4.979], [1.509, 7.449, 3.172], [7.226, 9.872, 1.905], [5.896, 3.948, 5.344], [3.215, 3.018, 1.08], [2.759, 5.781, 6.203], [5.987, 1.963, 2.67], [3.597, 3.477, 8.265], [8.606, 3.545, 8.353], [0.554, 2.913, 6.685], [0.723, 1.5, 3.152], [2.153, 8.92, 6.051], [5.301, 8.601, 7.399], [3.121, 0.226, 8.125], [3.386, 2.169, 5.225], [5.666, 10.678, 4.941], [6.054, 1.512, 10.499], [9.275, 7.515, 7.962], [4.693, 5.514, 10.656], [10.238, 5.91, 5.077]], "O": [[0.201, 10.759, 10.459], [3.524, 3.838, 10.279], [9.296, 3.609, 2.308], [0.254, 5.766, 3.124], [9.944, 0.715, 3.599], [6.981, 2.508, 9.036], [3.581, 7.555, 6.648], [9.99, 1.715, 0.604], [10.083, 6.999, 0.254], [8.016, 2.121, 6.73], [7.411, 3.331, 3.962], [7.025, 0.362, 3.434], [0.998, 5.515, 10.307], [2.858, 5.227, 3.995], [6.786, 4.505, 7.172], [5.803, 8.603, 2.841], [1.169, 7.014, 5.347], [10.666, 3.07, 8.565], [9.085, 7.374, 5.906], [3.298, 10.731, 10.193], [8.452, 5.808, 3.825], [4.584, 5.473, 8.463], [4.71, 1.564, 8.647], [1.27, 10.293, 7.473], [8.735, 0.335, 9.735], [5.993, 10.489, 0.063], [6.366, 8.926, 5.624], [4.751, 8.767, 9.369], [5.505, 5.728, 4.112], [8.526, 9.045, 3.488], [4.583, 3.067, 3.73], [11.027, 8.825, 2.583], [3.988, 10.191, 6.559], [0.159, 7.64, 8.945], [2.571, 9.123, 3.914], [9.548, 10.144, 7.512], [4.187, 4.779, 1.69], [6.669, 7.054, 7.583], [5.407, 7.087, 0.625], [1.411, 3.096, 1.983], [6.887, 10.726, 7.935], [9.193, 10.224, 1.03], [10.65, 1.112, 6.235], [7.9, 7.834, 1.263], [2.434, 1.986, 7.2], [1.958, 0.027, 2.086], [1.381, 3.024, 4.634], [1.495, 7.869, 0.361], [6.72, 5.454, 9.745], [10.05, 3.881, 5.524], [7.45, 2.108, 1.028], [0.014, 9.669, 5.409], [2.129, 0.571, 4.549], [8.919, 4.037, 10.724], [3.677, 7.066, 2.629], [4.362, 0.066, 3.379], [1.602, 4.656, 7.548], [9.56, 5.467, 8.275], [4.729, 1.728, 1.023], [3.94, 9.156, 0.976], [7.104, 4.903, 1.724], [5.453, 1.589, 5.881], [8.23, 8.771, 9.194], [3.979, 4.03, 6.248]], "Si": [[8.045, 4.512, 2.941], [4.769, 7.971, 1.787], [0.461, 7.046, 10.418], [6.207, 5.653, 8.184], [10.877, 10.639, 6.729], [2.839, 10.648, 3.427], [4.227, 5.52, 3.137], [8.887, 2.908, 0.842], [8.302, 10.257, 8.603], [4.612, 9.755, 10.59], [9.818, 0.236, 10.958]]}}, "structure_relaxed_by_dft": {"cubic_cell_side_angstrom": 10.971, "positions_angstrom": {"Ga": [[9.563, 8.296, 1.486], [6.344, 1.473, 7.486], [10.045, 9.776, 3.867], [0.215, 4.788, 8.791], [1.274, 4.331, 3.295]], "In": [[7.958, 6.014, 0.221], [7.289, 7.491, 4.44], [1.732, 9.785, 0.377], [8.93, 2.019, 4.922], [1.607, 7.378, 3.065], [7.185, 9.822, 1.889], [5.969, 3.903, 5.408], [3.105, 2.946, 0.963], [2.789, 5.783, 6.127], [5.95, 2.009, 2.645], [3.548, 3.476, 8.162], [8.554, 3.532, 8.321], [0.532, 2.898, 6.611], [0.658, 1.495, 3.056], [2.172, 8.909, 5.947], [5.292, 8.596, 7.379], [3.071, 0.232, 8.092], [3.348, 2.191, 5.14], [5.633, 10.614, 4.897], [5.996, 1.505, 10.437], [9.184, 7.473, 7.927], [4.559, 5.53, 10.596], [10.206, 5.916, 5.037]], "O": [[0.238, 10.699, 10.376], [3.477, 3.797, 10.148], [9.27, 3.575, 2.302], [0.228, 5.778, 3.069], [9.861, 0.672, 3.569], [6.958, 2.464, 8.988], [3.595, 7.557, 6.597], [9.967, 1.699, 0.618], [10.027, 6.896, 0.33], [7.88, 2.177, 6.625], [7.368, 3.289, 3.927], [6.987, 0.386, 3.409], [1.029, 5.446, 10.265], [2.812, 5.133, 3.993], [6.773, 4.519, 7.206], [5.764, 8.565, 2.892], [1.205, 7.009, 5.27], [10.614, 3.031, 8.508], [9.012, 7.34, 5.869], [3.287, 10.636, 10.15], [8.415, 5.78, 3.791], [4.522, 5.511, 8.395], [4.669, 1.556, 8.575], [1.265, 10.227, 7.459], [8.696, 0.353, 9.674], [5.965, 10.414, 0.072], [6.38, 8.901, 5.617], [4.716, 8.641, 9.355], [5.523, 5.652, 4.138], [8.51, 8.933, 3.441], [4.557, 3.307, 3.625], [0.069, 8.801, 2.559], [3.985, 10.183, 6.505], [0.135, 7.6, 8.963], [2.66, 9.105, 3.82], [9.466, 10.031, 7.478], [4.081, 4.699, 1.603], [6.674, 7.057, 7.594], [5.4, 7.029, 0.659], [1.336, 3.092, 1.905], [6.821, 10.646, 7.901], [9.163, 10.153, 1.022], [10.526, 1.091, 6.227], [7.823, 7.806, 1.248], [2.401, 1.974, 7.12], [1.985, 0.102, 2.021], [1.342, 2.98, 4.558], [1.515, 7.757, 0.439], [6.618, 5.41, 9.737], [9.967, 3.862, 5.457], [7.421, 2.076, 1.015], [0.041, 9.59, 5.404], [2.052, 0.563, 4.516], [8.873, 4.022, 10.651], [3.692, 6.902, 2.669], [4.322, 0.283, 3.406], [1.597, 4.654, 7.453], [9.51, 5.435, 8.218], [4.682, 1.728, 1.022], [3.922, 9.071, 1.034], [7.045, 4.83, 1.717], [5.398, 1.642, 5.773], [8.169, 8.712, 9.22], [3.997, 4.011, 6.19]], "Si": [[8.014, 4.477, 2.928], [4.736, 7.855, 1.861], [0.457, 6.963, 10.414], [6.155, 5.669, 8.182], [10.804, 10.558, 6.722], [2.833, 10.652, 3.382], [4.265, 5.144, 3.184], [8.852, 2.89, 0.829], [8.237, 10.18, 8.588], [4.584, 9.652, 10.568], [9.785, 0.226, 10.89]]}}, "run_times": ["r²SCAN response to a field in our DFT code, 4 runs (100 to 103 atoms): 27 to 29 s each on one H100."]}